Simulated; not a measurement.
{"subject": "A step of wet etching: the Ga–O bond of [Ga(OH)₃–OSi(OH)₃]⁻, attacked in water by H₃PO₄, with 3 further water molecules", "context": "The cluster is a free molecule that stands for one site of a silicate of Ga, with no lattice to hold it. A metal starts with at most four neighbours here, fewer than it has in many solids, and so may react far more easily than its film. Its levels include its uptake of water, which is taken to be fast, so they aren't like for like with a nonmetal's. It can take up only the case's own few waters, which it shares with any second metal, so it may still have too few. The etchant is met in hot phosphoric acid. Clusters and etchants are crossed systematically, so this needn't be a workable etch, and one step's rate isn't a film's etch rate.", "cluster_smiles": "O[Si](O)(O)[O:2][Ga-:1]([OH])([OH])[OH]", "etchant_smiles": "[OH:3]P(O)(O)=O", "numbered_atoms": "1 is the centre, 2 leaves it, and 3 or an atom like it attacks. Protons on N, O, S and halogens are free to move, so the names are of the starting forms.", "total_charge": -1, "method": {"search": "A learned potential (OrbMol-v2), with a correction for the solvent that we fitted to DFT, searched at random for the complexes, intermediates and saddles, with protons passing directly or by way of the other molecules. It kept only paths on which the named etchant breaks the named bond, though a water may bind the centre too, and which leave the cluster's other bonds whole. So an attack by another of the molecules, on another bond or on a capping group may be faster. It also left out structures with a further bridge to a metal, which can be much lower. Most of that search ran on a quicker network that we taught to copy the potential, which then refined the lowest. A second search tried more of the waters on each metal, and other ways of sharing them and their protons, at the minima and saddles of the likelier paths, and a third did so again at those that then seemed to decide the barrier. DFT converged those that seemed clearly lower, and ωB97M-V chose among them. B3LYP-D4 binds each of a metal's ligands about 10 kJ/mol more weakly than ωB97M-V. That, and its liking for H₃O⁺, were then allowed for in choosing those forms, the paths and the side wells. All structures are closed shells, so no path by way of radicals, or of the solid's own electrons and holes, was searched.", "structures_and_vibrations": "B3LYP-D4 in PySCF, in a C-PCM continuum of water with SMD's radii (but at least 2 Å for metals), then converged the lowest candidates, followed each saddle downhill to both its ends by relaxations in short steps, and gave the vibrations, by differences of its forces. Its basis is def2-SVP on H to F, and def2-TZVP on heavier atoms without the main groups' f functions, with diffuse functions on N, chalcogens and halogens. Every structure, vibration and energy here is from DFT or beyond. ", "energies": "Final energies are single points by PySCF, in the def2-TZVPD basis with density fitting, in SMD's continuum of water at 25 °C, with SMD18's radii for Br and I and at least 2 Å for each metal. Elements past Kr have def2's scalar-relativistic core potentials, and there is no other relativity, no spin–orbit coupling and no counterpoise correction. The second continuum is C-PCM, with 1.2 times the van der Waals radii (1.32 Å for H, and at least 2.4 Å for metals) and no surface tensions. The values in a vacuum are on the same structures. There most ions with two or more negative charges don't bind their last electrons, which only the basis holds in. CCSD(T) is a composite estimate of its basis limit in a vacuum, with ωB97M-V's solvation energy added: Hartree–Fock in quadruple zeta, MP2's correlation extrapolated from triple and quadruple zeta (both by PySCF), and Psi4's DLPNO-CCSD(T) less its local MP2 in triple zeta, with its normal cut-offs, but for a tight one on pairs and looser ones on triples. The bases are jun-cc-pV(n+d)Z for H, B to F and Al to Cl, cc-pwCVnZ for the d block, and aug-cc-pwCVnZ less its highest diffuse shell for the heavier p block, with core potentials from Cu on. The d block's outer cores and the heavier p block's d shells are correlated, and other cores are frozen. On 14 small reactions of ours, the local approximation was 0.014 eV (0.6% of their mean size) from canonical CCSD(T) on average, and at most 0.04 eV (3%), and bound every complex a little too weakly.", "charges_and_bond_orders": "Charges, Wiberg's bond orders (both in intrinsic atomic orbitals) and frontier levels are ωB97M-V's in SMD. Atoms are numbered by their lines in that point's own structure, and angles are in degrees.", "free_energies": "A free energy adds to each method's energy the zero-point and thermal terms of a rigid rotor and harmonic oscillator, with Grimme's free-rotor entropy for soft modes, at 1 mol/L. Each state is the lowest arrangement that was found for it, with no symmetry number or entropy of conformers, so values are for one bond. Changes of conformer and of hydrogen bonds, the moves of protons away from an intermediate's centre or within the reactants' and products' complexes, and a metal's uptake of water are all taken to be fast.", "barriers_and_rates": "The barrier is the largest rise in free energy along the path, from the separate reactants, their complex, or any intermediate that is reached before that rise's top. B3LYP-D4, with estimated thermal terms, judges which minima off the path are so reached. But where such a minimum seemed deep enough to raise the barrier, and its way in lay within about 30 kJ/mol of that top, ωB97M-V at 25 °C settles it for all methods. Every method's barrier is along the path that is lowest by ωB97M-V, which needn't be its own lowest. Rates are Eyring's, with no tunnelling or recrossing. The continuum is that of pure water at 25 °C at every temperature, which is a rough stand-in for a hot or concentrated bath, and its own entropy is counted in the energy. Bringing molecules together costs a gas's entropy here, so a barrier from the separate reactants probably grows too fast with temperature, by roughly 15 kJ/mol in 100 K, and these rates give no reliable activation energy."}, "known_errors": "These calculations missed their check against measurements, in every method. On 31 measured rates of molecules in water, ωB97M-V's barriers are 13 kJ/mol (17%) off on average, which is over a hundredfold in rate. It orders 49 of 53 clearly different pairs of molecules' rates rightly, but its differences are about as far off as the measured ones are large. Against 19 etch rates of Si, Ge and their compounds, each taken as one site's barrier, it's 27 kJ/mol (30%) off, and orders only 16 of 21 clear pairs rightly, so it doesn't predict selectivities. Its 22 activation energies are 30 kJ/mol (51%) too low on average. No molecule tested an oxidation, fluoride's attack on Si, or any bond of Si or Ge but Si–O, and nothing tested HfO₂, ZrO₂, a low-k film or any III–V compound but AlN. For metals, ωB97M-V's barriers are 15 kJ/mol (29%) too low on average for eight exchanges on dissolved Al and Ga. Against nine etch rates of metals' oxides they are 44 (54%) too low, and order only 8 of 14 clear pairs rightly. In our own tests, three new searches in place of the one, with an earlier and less thorough way of following them up, moved 102 barriers by 4 kJ/mol (6%) on average, 13 of them by over 10, and by at most 26. Converging and vibrating the structures again in a triple-zeta basis on every atom moved 21 smaller cases' barriers by 1.2 kJ/mol (1.4%) on average, and by at most 4. The forces leave out the grid's response. Adding it, on a finer grid, moved 34 structures' free energies by 0.3 kJ/mol on average (0.4% of a typical barrier), and by at most 3.", "separate_reactants": {"about": "The zero of every level is the cluster alone at 1 mol/L, and the etchant together with its waters at 1 mol/L, each in the continuum. Its metal has taken up no more water there, so the other levels include any that it then binds.", "cluster": {"centre": "Ga6", "centre's_charge": 1.35, "centre's_neighbours": [{"atoms": "Ga6–O5", "group": "O(Si), which leaves", "length_ang": 1.871, "bond_order": 0.57, "charge": -1.04, "hydrogen_bonds_accepted": 0}, {"atoms": "Ga6–O7", "group": "OH", "length_ang": 1.88, "bond_order": 0.59, "charge": -0.92, "hydrogen_bonds_accepted": 1, "angle_from_the_leaving_atom": 103}, {"atoms": "Ga6–O8", "group": "OH", "length_ang": 1.855, "bond_order": 0.67, "charge": -0.95, "hydrogen_bonds_accepted": 0, "angle_from_the_leaving_atom": 113}, {"atoms": "Ga6–O9", "group": "OH", "length_ang": 1.853, "bond_order": 0.67, "charge": -0.95, "hydrogen_bonds_accepted": 0, "angle_from_the_leaving_atom": 104}], "highest_filled_eV": -10.573, "lowest_empty_eV": 0.499}, "etchant_with_its_waters": {"molecules": "H₃PO₄ + 3 H₂O", "highest_filled_eV": -11.023, "imaginary_modes_counted_as_real_per_cm": ["14i"]}}, "mechanism": "binding first: the metal takes a new group, beside its waters or in place of one, and the bond breaks afterwards", "lowest_path_found": [{"point": "the reactants' complex", "molecules": "GaSiH₇O₇ + H₂PO₄⁻ + 3 H₂O", "free_energy_at_25_C_kJ_per_mol": {"ωB97M-V": -20.8, "PBE0-D3(BJ)": -30.8, "r²SCAN-D4": -33.8, "LC-ωPBE-D3(BJ)": -20.4, "ωB97M-V in C-PCM": -30.5}, "energy_without_thermal_terms_by_ωB97M-V_kJ_per_mol": -108.1, "centre": "Ga6", "centre's_charge": 1.38, "centre's_neighbours": [{"atoms": "Ga6–O5", "group": "O(Si), which leaves", "length_ang": 1.827, "bond_order": 0.65, "charge": -1.02, "hydrogen_bonds_accepted": 0}, {"atoms": "Ga6–O7", "group": "OH₂", "length_ang": 1.942, "bond_order": 0.45, "charge": -0.73, "hydrogen_bonds_accepted": 0, "angle_from_the_leaving_atom": 112}, {"atoms": "Ga6–O8", "group": "OH", "length_ang": 1.849, "bond_order": 0.65, "charge": -0.87, "hydrogen_bonds_accepted": 1, "angle_from_the_leaving_atom": 105}, {"atoms": "Ga6–O9", "group": "OH", "length_ang": 1.842, "bond_order": 0.68, "charge": -0.89, "hydrogen_bonds_accepted": 1, "angle_from_the_leaving_atom": 108}]}, {"point": "saddle 1", "what": "Between the two ends of its descents, Ga6–O14 forms.", "unstable_mode_per_cm": "70i", "that_mode_mostly_changes": ["Ga6–O14"], "free_energy_at_25_C_kJ_per_mol": {"ωB97M-V": 2.6, "PBE0-D3(BJ)": -3.4, "r²SCAN-D4": -8.7, "LC-ωPBE-D3(BJ)": 4.3, "ωB97M-V in C-PCM": -1.3}, "energy_without_thermal_terms_by_ωB97M-V_kJ_per_mol": -85.1, "centre": "Ga6", "centre's_charge": 1.36, "centre's_neighbours": [{"atoms": "Ga6–O5", "group": "O(Si), which leaves", "length_ang": 1.849, "bond_order": 0.59, "charge": -1.0, "hydrogen_bonds_accepted": 1}, {"atoms": "Ga6–O7", "group": "OH", "length_ang": 1.84, "bond_order": 0.66, "charge": -0.88, "hydrogen_bonds_accepted": 1, "angle_from_the_leaving_atom": 119}, {"atoms": "Ga6–O8", "group": "OH₂", "length_ang": 1.968, "bond_order": 0.44, "charge": -0.7, "hydrogen_bonds_accepted": 0, "angle_from_the_leaving_atom": 102}, {"atoms": "Ga6–O9", "group": "OH", "length_ang": 1.847, "bond_order": 0.66, "charge": -0.87, "hydrogen_bonds_accepted": 1, "angle_from_the_leaving_atom": 113}, {"atoms": "Ga6–O14", "group": "O(P)", "length_ang": 2.867, "bond_order": 0.1, "charge": -1.05, "hydrogen_bonds_accepted": 1, "angle_from_the_leaving_atom": 81}]}, {"point": "intermediate 1", "what": "an intermediate with the bond whole, and a new group other than water on the metal", "molecules": "GaSiH₇PO₁₀⁻ + 4 H₂O", "free_energy_at_25_C_kJ_per_mol": {"ωB97M-V": -44.6, "PBE0-D3(BJ)": -52.9, "r²SCAN-D4": -55.2, "LC-ωPBE-D3(BJ)": -46.3, "ωB97M-V in C-PCM": -58.3}, "energy_without_thermal_terms_by_ωB97M-V_kJ_per_mol": -123.5, "centre": "Ga6", "centre's_charge": 1.36, "centre's_neighbours": [{"atoms": "Ga6–O5", "group": "O(Si), which leaves", "length_ang": 1.841, "bond_order": 0.62, "charge": -1.02, "hydrogen_bonds_accepted": 0}, {"atoms": "Ga6–O7", "group": "OH", "length_ang": 1.846, "bond_order": 0.66, "charge": -0.89, "hydrogen_bonds_accepted": 1, "angle_from_the_leaving_atom": 107}, {"atoms": "Ga6–O8", "group": "OH", "length_ang": 1.853, "bond_order": 0.63, "charge": -0.85, "hydrogen_bonds_accepted": 2, "angle_from_the_leaving_atom": 113}, {"atoms": "Ga6–O14", "group": "O(P)", "length_ang": 1.887, "bond_order": 0.53, "charge": -0.98, "hydrogen_bonds_accepted": 0, "angle_from_the_leaving_atom": 107}]}, {"point": "saddle 2", "what": "Between the two ends of its descents, H21 moves from O17 to O5.", "unstable_mode_per_cm": "563i", "that_mode_mostly_changes": ["O17–H21", "O5–H21"], "free_energy_at_25_C_kJ_per_mol": {"ωB97M-V": -8.0, "PBE0-D3(BJ)": -14.0, "r²SCAN-D4": -24.4, "LC-ωPBE-D3(BJ)": -7.9, "ωB97M-V in C-PCM": -12.3}, "energy_without_thermal_terms_by_ωB97M-V_kJ_per_mol": -82.6, "centre": "Ga6", "centre's_charge": 1.32, "centre's_neighbours": [{"atoms": "Ga6–O5", "group": "OH(Si), which leaves", "length_ang": 2.005, "bond_order": 0.41, "charge": -0.91, "hydrogen_bonds_accepted": 0}, {"atoms": "Ga6–O7", "group": "OH", "length_ang": 1.868, "bond_order": 0.61, "charge": -0.85, "hydrogen_bonds_accepted": 2, "angle_from_the_leaving_atom": 93}, {"atoms": "Ga6–O8", "group": "OH", "length_ang": 1.854, "bond_order": 0.65, "charge": -0.88, "hydrogen_bonds_accepted": 1, "angle_from_the_leaving_atom": 93}, {"atoms": "Ga6–O9", "group": "OH₂", "length_ang": 2.225, "bond_order": 0.27, "charge": -0.69, "hydrogen_bonds_accepted": 0, "angle_from_the_leaving_atom": 178}, {"atoms": "Ga6–O14", "group": "O(P)", "length_ang": 1.873, "bond_order": 0.56, "charge": -0.98, "hydrogen_bonds_accepted": 0, "angle_from_the_leaving_atom": 96}], "other_changing_bonds": [{"atoms": "O5–H21", "length_ang": 1.178, "bond_order": 0.44}, {"atoms": "O17–H21", "length_ang": 1.242, "bond_order": 0.39}]}, {"point": "intermediate 2", "what": "an intermediate with the bond whole, and a new group other than water on the metal", "molecules": "GaSiH₉PO₁₁⁻ + 3 H₂O", "free_energy_at_25_C_kJ_per_mol": {"ωB97M-V": -13.1, "PBE0-D3(BJ)": -16.2, "r²SCAN-D4": -24.9, "LC-ωPBE-D3(BJ)": -9.5, "ωB97M-V in C-PCM": -21.2}, "energy_without_thermal_terms_by_ωB97M-V_kJ_per_mol": -101.5, "centre": "Ga6", "centre's_charge": 1.32, "centre's_neighbours": [{"atoms": "Ga6–O5", "group": "OH(Si), which leaves", "length_ang": 2.155, "bond_order": 0.3, "charge": -0.85, "hydrogen_bonds_accepted": 0}, {"atoms": "Ga6–O7", "group": "OH", "length_ang": 1.873, "bond_order": 0.59, "charge": -0.85, "hydrogen_bonds_accepted": 2, "angle_from_the_leaving_atom": 90}, {"atoms": "Ga6–O8", "group": "OH", "length_ang": 1.838, "bond_order": 0.71, "charge": -0.93, "hydrogen_bonds_accepted": 0, "angle_from_the_leaving_atom": 93}, {"atoms": "Ga6–O9", "group": "OH₂", "length_ang": 2.1, "bond_order": 0.34, "charge": -0.7, "hydrogen_bonds_accepted": 0, "angle_from_the_leaving_atom": 174}, {"atoms": "Ga6–O14", "group": "O(P)", "length_ang": 1.858, "bond_order": 0.57, "charge": -0.99, "hydrogen_bonds_accepted": 0, "angle_from_the_leaving_atom": 88}]}, {"point": "held point 1", "what": "No lower saddle was found for this part, in which Ga6–O5 breaks. In its place this is the structure relaxed with O5–Ga6 held apart, from which DFT falls to the bonded side when it's let go.", "force_left_on_that_bond_eV_per_ang": 0.02, "free_energy_at_25_C_kJ_per_mol": {"ωB97M-V": -8.3, "PBE0-D3(BJ)": -16.9, "r²SCAN-D4": -18.8, "LC-ωPBE-D3(BJ)": -8.5, "ωB97M-V in C-PCM": -5.6}, "energy_without_thermal_terms_by_ωB97M-V_kJ_per_mol": -90.2, "centre": "Ga6", "centre's_charge": 1.37, "centre's_neighbours": [{"atoms": "Ga6–O5", "group": "OH(Si), which leaves", "length_ang": 3.479, "bond_order": 0.03, "charge": -0.94, "hydrogen_bonds_accepted": 0}, {"atoms": "Ga6–O7", "group": "OH", "length_ang": 1.834, "bond_order": 0.67, "charge": -0.89, "hydrogen_bonds_accepted": 1, "angle_from_the_leaving_atom": 81}, {"atoms": "Ga6–O8", "group": "OH", "length_ang": 1.824, "bond_order": 0.73, "charge": -0.93, "hydrogen_bonds_accepted": 0, "angle_from_the_leaving_atom": 81}, {"atoms": "Ga6–O9", "group": "OH₂", "length_ang": 1.971, "bond_order": 0.43, "charge": -0.69, "hydrogen_bonds_accepted": 0, "angle_from_the_leaving_atom": 168}, {"atoms": "Ga6–O14", "group": "O(P)", "length_ang": 1.848, "bond_order": 0.59, "charge": -0.99, "hydrogen_bonds_accepted": 0, "angle_from_the_leaving_atom": 70}]}, {"point": "the products' complex", "molecules": "GaH₇PO₈⁻ + SiH₄O₄ + 2 H₂O", "free_energy_at_25_C_kJ_per_mol": {"ωB97M-V": -29.7, "PBE0-D3(BJ)": -32.8, "r²SCAN-D4": -42.0, "LC-ωPBE-D3(BJ)": -26.8, "ωB97M-V in C-PCM": -38.3}, "energy_without_thermal_terms_by_ωB97M-V_kJ_per_mol": -113.5, "centre": "Ga6", "centre's_charge": 1.32, "centre's_neighbours": [{"atoms": "Ga6–O5", "group": "OH(Si), which leaves", "length_ang": 4.878, "bond_order": 0, "charge": -0.95, "hydrogen_bonds_accepted": 0}, {"atoms": "Ga6–O7", "group": "OH", "length_ang": 1.844, "bond_order": 0.69, "charge": -0.94, "hydrogen_bonds_accepted": 0}, {"atoms": "Ga6–O8", "group": "OH", "length_ang": 1.867, "bond_order": 0.61, "charge": -0.87, "hydrogen_bonds_accepted": 1}, {"atoms": "Ga6–O14", "group": "O(P)", "length_ang": 1.896, "bond_order": 0.52, "charge": -0.99, "hydrogen_bonds_accepted": 0}, {"atoms": "Ga6–O16", "group": "OH₂", "length_ang": 2.109, "bond_order": 0.33, "charge": -0.71, "hydrogen_bonds_accepted": 0}, {"atoms": "Ga6–O17", "group": "OH₂", "length_ang": 2.072, "bond_order": 0.36, "charge": -0.72, "hydrogen_bonds_accepted": 0}]}], "barrier": {"at_25_C_kJ_per_mol": {"ωB97M-V": 36.5, "PBE0-D3(BJ)": 38.8, "r²SCAN-D4": 36.3, "LC-ωPBE-D3(BJ)": 38.5, "ωB97M-V in C-PCM": 52.8}, "range_over_the_methods_kJ_per_mol": 16.5, "that_range_as_percent_of_ωB97M-V's_barrier": 45, "by_ωB97M-V_it_runs": "from intermediate 1 to saddle 2", "its_parts_by_ωB97M-V_kJ_per_mol": {"energy_in_a_vacuum": 121.5, "the_continuum": -80.6, "zero_point_energy": -6.6, "thermal_enthalpy": -1.9, "minus_T_times_entropy": 4.2}, "the_same_rise_by_the_structures'_B3LYP-D4_kJ_per_mol": 37.2}, "rates": [{"celsius": 25, "barrier_by_ωB97M-V_kJ_per_mol": 36.5, "log10_of_the_rate_per_second_with_1_mol_per_L_of_etchant": {"ωB97M-V": 6.4, "PBE0-D3(BJ)": 6.0, "r²SCAN-D4": 6.4, "LC-ωPBE-D3(BJ)": 6.1, "ωB97M-V in C-PCM": 3.6}}, {"celsius": 80, "barrier_by_ωB97M-V_kJ_per_mol": 37.2, "log10_of_the_rate_per_second_with_1_mol_per_L_of_etchant": {"ωB97M-V": 7.4, "PBE0-D3(BJ)": 7.0, "r²SCAN-D4": 7.4, "LC-ωPBE-D3(BJ)": 7.1, "ωB97M-V in C-PCM": 4.9}}, {"celsius": 160, "barrier_by_ωB97M-V_kJ_per_mol": 38.4, "log10_of_the_rate_per_second_with_1_mol_per_L_of_etchant": {"ωB97M-V": 8.3, "PBE0-D3(BJ)": 8.1, "r²SCAN-D4": 8.3, "LC-ωPBE-D3(BJ)": 8.1, "ωB97M-V in C-PCM": 6.3}}], "net_reaction": {"about": "That bond's reaction with the neutral reagent, between separate molecules in the continuum with no explicit water, each at 1 mol/L but for water, which is pure. Against eight measured equilibria, ωB97M-V's net reactions are 28 kJ/mol (109%) too favourable for the four in which HF replaces a borate's OH, and 6 (47%) off on average for the rest.", "smiles": "O=P(O)(O)O + O[Si](O)(O)[O][Ga-]([OH])([OH])[OH] >> O=P(O)(O)[O][Ga-]([OH])([OH])[OH] + O[Si](O)(O)O", "free_energy_at_25_C_kJ_per_mol": {"ωB97M-V": -35.5, "PBE0-D3(BJ)": -37.9, "r²SCAN-D4": -37.3, "LC-ωPBE-D3(BJ)": -36.8, "CCSD(T)": -35.7, "ωB97M-V in C-PCM": -41.4}, "energy_without_thermal_terms_by_ωB97M-V_kJ_per_mol": -40.5}, "starts_in_the_search": 11243, "series": ["[M(OH)₃–OSi(OH)₃]⁻, in which what changes is the element M", "[Ga(OH)₃–OSi(OH)₃]⁻ with each etchant"], "structures_ang": {"the separate cluster": ["O -0.783 2.256 2.008", "Si 0.260 1.248 1.227", "O 1.456 1.156 2.360", "O 0.829 1.956 -0.146", "O -0.393 -0.178 0.868", "Ga -0.419 -1.133 -0.741", "O 0.209 0.119 -1.994", "O 0.760 -2.565 -0.740", "O -2.202 -1.585 -0.971", "H -1.606 2.482 1.551", "H 2.235 0.626 2.135", "H 0.693 1.386 -0.953", "H 0.920 -0.241 -2.544", "H 0.363 -3.350 -0.335", "H -2.322 -2.179 -1.726"], "the reactants' complex": ["O -2.508 2.046 -0.603", "Si -1.837 0.809 0.234", "O -0.655 1.361 1.256", "O -3.047 0.217 1.167", "O -1.223 -0.302 -0.760", "Ga -0.124 -1.760 -0.714", "O 1.217 -1.608 0.683", "O 0.872 -1.640 -2.267", "O -1.136 -3.229 -0.253", "O 1.958 0.741 -2.295", "P 2.424 1.316 -0.888", "O 2.916 0.196 -0.007", "O 1.377 2.225 -0.297", "O 3.635 2.291 -1.292", "O -2.275 -2.282 2.036", "O -0.016 -0.857 2.871", "O -0.509 3.453 -1.793", "H -1.860 2.627 -1.079", "H 0.165 1.664 0.783", "H -2.895 -0.692 1.521", "H 0.815 -1.363 1.578", "H 1.531 -2.345 -2.357", "H -1.921 -2.757 1.237", "H -0.602 -4.030 -0.141", "H 1.915 -0.899 0.456", "H 1.568 -0.197 -2.286", "H -0.243 0.020 2.486", "H -2.855 -2.906 2.496", "H 4.401 1.834 -1.679", "H -0.835 -1.392 2.761", "H -0.505 4.396 -1.571", "H 0.251 3.064 -1.286"], "saddle 1": ["O 0.652 -2.484 -0.275", "Si 0.547 -1.324 -1.438", "O -0.079 -2.142 -2.712", "O 2.019 -0.745 -1.855", "O -0.405 -0.095 -0.965", "Ga -1.228 0.473 0.590", "O -0.261 0.453 2.154", "O -2.569 -0.938 0.883", "O -2.301 1.955 0.335", "O 0.434 2.276 -2.059", "P 0.571 3.283 -0.806", "O -0.885 3.933 -0.639", "O 1.521 4.367 -1.190", "O 0.850 2.440 0.421", "O -1.737 -3.351 0.664", "O 1.684 -1.358 1.914", "O 2.889 0.659 0.273", "H 1.080 -2.194 0.578", "H -0.310 -1.647 -3.511", "H 2.439 -0.176 -1.151", "H 0.300 1.246 2.118", "H -3.084 -0.847 1.703", "H -3.054 1.750 -0.241", "H 0.105 1.385 -1.771", "H -1.524 3.248 -0.263", "H -2.217 -3.849 -0.016", "H -2.276 -1.919 0.811", "H -0.842 -3.170 0.280", "H 0.936 -0.730 2.129", "H 1.902 -1.827 2.733", "H 2.673 -0.011 0.952", "H 2.168 1.338 0.354"], "intermediate 1": ["O 2.272 1.356 -0.820", "Si 2.424 -0.024 0.041", "O 3.994 -0.446 -0.219", "O 2.179 0.333 1.636", "O 1.415 -1.192 -0.427", "Ga -0.380 -1.495 -0.148", "O -0.498 -2.726 1.223", "O -1.294 -1.879 -1.714", "O 1.015 -1.556 3.134", "O -0.339 1.859 -1.197", "P -1.342 1.522 -0.130", "O -1.337 2.559 1.050", "O -2.826 1.636 -0.635", "O -1.134 0.118 0.475", "O -3.558 -0.460 -1.963", "O 0.939 2.670 2.272", "O -0.336 0.138 -3.423", "H 1.331 1.624 -0.991", "H 4.354 -1.181 0.299", "H 1.774 -0.376 2.211", "H -0.313 0.801 -2.700", "H -2.751 -1.044 -1.908", "H 0.435 -2.056 2.499", "H 1.651 -2.208 3.468", "H -0.437 2.636 1.526", "H 1.429 1.838 2.042", "H -3.665 -0.260 -2.905", "H -3.139 0.835 -1.188", "H -1.288 -2.818 -1.950", "H 1.494 3.393 1.940", "H -1.414 -2.932 1.463", "H -0.657 -0.666 -2.962"], "saddle 2": ["O 3.226 0.031 -2.292", "Si 2.463 -0.109 -0.848", "O 2.986 -1.460 -0.092", "O 2.821 1.280 -0.079", "O 0.828 -0.239 -1.022", "Ga -0.543 -1.033 0.207", "O 0.741 -1.969 1.189", "O -1.510 -1.782 -1.185", "O -2.105 -1.846 1.568", "O 0.871 2.042 1.542", "P -0.555 2.041 1.033", "O -1.408 2.708 2.236", "O -0.805 2.825 -0.235", "O -1.132 0.596 0.920", "O -2.416 -0.028 -2.986", "O 1.570 -0.122 3.124", "O -0.278 1.433 -2.373", "H 3.289 -0.756 -2.853", "H 2.270 -1.858 0.475", "H 2.115 1.619 0.544", "H 0.313 0.552 -1.727", "H -2.258 -2.300 -0.855", "H -2.046 -2.802 1.731", "H -2.056 -1.434 2.446", "H -2.348 2.827 2.021", "H 1.303 -0.841 2.511", "H -3.241 0.354 -2.651", "H -0.539 2.055 -1.620", "H -2.146 -0.710 -2.306", "H 1.328 0.692 2.624", "H 0.385 -2.757 1.626", "H -1.123 0.990 -2.674"], "intermediate 2": ["O 2.159 0.619 -3.682", "Si 1.801 0.300 -2.120", "O 2.644 -0.992 -1.604", "O 2.096 1.691 -1.339", "O 0.198 -0.111 -1.908", "Ga -0.712 -1.188 -0.279", "O 0.974 -1.838 0.216", "O -1.817 -2.145 -1.394", "O -1.638 -2.035 1.405", "O 0.689 1.858 0.860", "P -0.832 1.837 0.784", "O -1.421 2.034 2.270", "O -1.438 2.913 -0.082", "O -1.357 0.432 0.363", "O 1.651 -0.208 2.327", "O -0.810 -0.407 3.387", "O -1.394 1.846 -2.574", "H 2.183 -0.118 -4.309", "H 2.154 -1.476 -0.876", "H 1.581 1.813 -0.481", "H -0.463 0.603 -2.205", "H -1.573 -1.995 -2.319", "H -1.394 -2.957 1.586", "H -1.388 -1.514 2.219", "H -1.265 1.224 2.822", "H -0.846 -0.637 4.327", "H 1.394 0.620 1.848", "H -2.288 1.555 -2.809", "H 1.518 -0.892 1.628", "H 0.158 -0.379 3.136", "H 0.921 -2.762 0.500", "H -1.487 2.307 -1.695"], "held point 1": ["O 3.620 0.213 -2.912", "Si 2.344 -0.023 -1.898", "O 2.444 -1.545 -1.314", "O 2.546 1.143 -0.777", "O 0.897 0.105 -2.652", "Ga -1.199 -1.323 -0.270", "O 0.396 -2.047 0.273", "O -1.916 -2.060 -1.776", "O -2.539 -1.754 1.110", "O 0.633 1.385 1.026", "P -0.767 1.723 0.531", "O -1.726 1.934 1.803", "O -0.874 2.975 -0.295", "O -1.375 0.516 -0.258", "O 0.860 -0.667 2.672", "O -1.746 -0.427 3.186", "O -0.148 2.576 -2.855", "H 3.697 -0.371 -3.680", "H 1.682 -1.806 -0.716", "H 1.826 1.249 -0.089", "H 0.503 1.013 -2.761", "H -1.301 -2.005 -2.522", "H -2.658 -2.702 1.294", "H -2.313 -1.302 1.991", "H -1.789 1.134 2.385", "H -2.077 -0.563 4.087", "H 1.620 -0.612 3.270", "H -0.953 2.595 -3.394", "H 0.868 0.162 2.111", "H -0.763 -0.582 3.202", "H 0.660 -1.695 1.150", "H -0.452 2.762 -1.924"], "the products' complex": ["O 2.508 1.046 -0.284", "Si 2.387 0.608 1.286", "O 1.030 1.223 1.963", "O 3.604 1.282 2.156", "O 2.480 -1.017 1.447", "Ga -1.990 -0.090 -0.273", "O -3.793 -0.371 -0.010", "O -1.085 1.342 0.514", "O -0.536 -0.351 3.562", "O 1.295 -0.567 -2.012", "P 0.391 -1.673 -1.501", "O 0.451 -2.915 -2.525", "O 0.761 -2.253 -0.150", "O -1.096 -1.216 -1.509", "O -0.076 1.536 -3.047", "O -2.452 1.071 -1.972", "O -1.378 -1.377 1.231", "H 2.072 0.449 -0.955", "H 4.504 0.962 1.999", "H 0.211 1.295 1.363", "H 1.871 -1.541 0.855", "H -1.096 2.127 -0.052", "H 0.105 0.273 3.143", "H -1.171 0.212 4.030", "H 0.343 -2.660 -3.456", "H -2.912 1.903 -1.776", "H 0.460 0.783 -2.681", "H -1.141 -0.976 2.114", "H 0.336 2.337 -2.689", "H -1.588 1.323 -2.420", "H -3.940 -0.946 0.754", "H -0.553 -1.821 0.896"]}, "run_times": ["search by a learned potential (OrbMol-v2) plus a model of solvation (32 atoms): 770 s on 32 vCPUs (Intel Xeon).", "convergence of saddles, with the descents to their ends, by B3LYP-D4 in C-PCM water, in PySCF, 3 runs (32 atoms): 1,007 to 1,227 s each on 16 vCPUs (AMD EPYC, Intel Xeon).", "relaxation of the lowest candidates by B3LYP-D4 in C-PCM water, in PySCF, 6 runs (32 atoms): 322 to 827 s each on 16 vCPUs (AMD EPYC, Intel Xeon).", "search by a learned potential (OrbMol-v2) plus a model of solvation, 6 runs (14 to 32 atoms): 123 to 2,208 s each on 16 vCPUs (AMD EPYC, Intel Xeon).", "vibrations by B3LYP-D4 in C-PCM water, in PySCF, 9 runs (32 atoms): 1,051 to 2,279 s each on 32 vCPUs (AMD EPYC, Intel Xeon).", "def2-TZVPD single points in PySCF, in four functionals in SMD water, and in ωB97M-V also in C-PCM and a vacuum, 9 runs (32 atoms): 1,058 to 1,540 s each on 8 vCPUs (AMD EPYC, Intel Xeon).", "relaxation of the lowest candidates by B3LYP-D4 in C-PCM water, in PySCF, 2 runs (14 to 15 atoms): 169 to 170 s each on 8 vCPUs (AMD EPYC).", "vibrations by B3LYP-D4 in C-PCM water, in PySCF, 4 runs (14 to 17 atoms): 165 to 215 s each on 16 vCPUs (AMD EPYC).", "relaxation of the lowest candidates by B3LYP-D4 in C-PCM water, in PySCF, 4 runs (8 to 17 atoms): 57 to 276 s each on 4 vCPUs (AMD EPYC, Intel Xeon).", "def2-TZVPD single points in PySCF, in four functionals in SMD water, and in ωB97M-V also in C-PCM and a vacuum, 6 runs (8 to 17 atoms): 118 to 323 s each on 4 vCPUs (AMD EPYC, Intel Xeon).", "search by a learned potential (OrbMol-v2) plus a model of solvation, 2 runs (8 to 9 atoms): 161 to 208 s each on 4 vCPUs (AMD EPYC).", "vibrations by B3LYP-D4 in C-PCM water, in PySCF, 2 runs (8 to 9 atoms): 62 to 79 s each on 4 vCPUs (AMD EPYC)."]}